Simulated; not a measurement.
{"formula": "Cs5HgBi2", "space_group": "C2/c", "property": "relaxed structure and formation energy", "method": {"name": "r²SCAN+rVV10", "program": "our DFT code", "known_error": "On compounds with a large volume per atom in our tests, it missed measured formation enthalpies by 0.06 eV per atom and volumes by 1.7% on average. Its competing phases and elements may have used any of our builds. Put on one zero, their energies agreed within 0.13 meV per atom in nine of ten, but about one magnetic run in fifty ended in another state."}, "notes": ["The values with spin–orbit coupling rest on a further run, with no atom moved and the spins started along c. All the others leave it out. In our tests on six compounds, our DFT code and VASP differed by 0.01 eV per atom on average in the coupling's effect on the formation energy.", "The hull is built from a list of measured and predicted phases of these elements, in the same method. Most of those were relaxed by a learned potential and then loosely by DFT, which in a few left the potential's cell as it was.", "Without spin–orbit coupling, which lowers free atoms of Tl, Pb, Bi and Po, the cohesive energy is too high.", "A label such as Cs1 counts that element's sites, in the structure's order.", "The formation energy is relative to bcc Cs, solid Hg and rhombohedral Bi.", "Our list of phases has no other structure of this formula, so none was compared.", "Its gap is called direct or indirect in the zone of the magnetic cell, which is twice as large as the crystal's primitive cell and folds its bands.", "Its band edges weren't searched for again with spin–orbit coupling, so its gap with that may be too wide. Its two gaps alone don't show whether spin–orbit coupling has inverted the bands.", "Without spin–orbit coupling, the gap in r²SCAN+rVV10 of a compound of Pb, Bi or Po can be far wider than the real one, as it is in PbTe and Bi₂Te₃.", "r²SCAN+rVV10 can choose the wrong magnetic order, or give one to a crystal that really has none."], "caution": "Some of these results are doubtful; see the notes after them.", "values": {"formation_energy_eV_per_atom": -0.467, "energy_above_hull_meV_per_atom": 48, "cohesive_energy_eV_per_atom": 1.68, "band_gap_eV": 0.25, "gap_is_direct": false, "least_direct_gap_eV": 0.29, "density_g_per_cm3": 5.08, "volume_Å3_per_atom": 52.4, "magnetic_order": "antiferromagnetic", "kind_of_order_is_decided_in_this_method": true, "net_moment_μB_per_formula_unit": 0.0, "formation_energy_with_spin_orbit_eV_per_atom": -0.477, "band_gap_with_spin_orbit_eV": 0.16, "dimensions_of_bonding": 3, "is_polar": false, "nearest_neighbours_Å": {"Hg–Bi": 2.92, "Cs–Hg": 3.76, "Cs–Bi": 3.82}, "neighbours": {"Cs1": "3 Hg (2 at 3.76 and 1 at 4.18 Å), 6 Cs (2 at 3.86, 2 at 4.32 and 2 at 4.62 Å) and 4 Bi at 4.36 Å", "Cs2": "4 Bi at 3.89 to 4.26 Å and 7 Cs at 4.11 to 4.63 Å", "Cs3": "3 Bi (1 at 3.82, 1 at 3.91 and 1 at 4.00 Å), 2 Hg at 3.85 and 4.33 Å and 6 Cs at 3.86 to 4.69 Å", "Hg": "2 Bi at 2.92 Å (147° apart) and 7 Cs at 3.76 to 4.33 Å", "Bi": "1 Hg at 2.92 Å and 9 Cs at 3.82 to 4.36 Å"}, "lowest_mixture_of_other_formulas": [{"formula": "Cs4HgBi2", "space_group": "R-3m", "share_of_atoms": 0.525, "formation_energy_eV_per_atom": -0.53, "structure_is_from": "OQMD"}, {"formula": "Cs3Bi", "space_group": "Fm-3m", "share_of_atoms": 0.4, "formation_energy_eV_per_atom": -0.538, "structure_is_from": "the Materials Project"}, {"formula": "CsHg2", "space_group": "Imma", "share_of_atoms": 0.075, "formation_energy_eV_per_atom": -0.282, "structure_is_from": "the Materials Project"}], "energy_above_that_mixture_meV_per_atom": 48}, "structure": {"cell": {"a": 6.96, "b": 11.208, "c": 21.769, "beta": 99.08}, "sites": [["Cs", "4e", 0, 0.1438, 0.25], ["Cs", "8f", 0.0312, 0.1782, 0.0543], ["Cs", "8f", 0.06, 0.5008, 0.647], ["Hg", "4e", 0, 0.7712, 0.25], ["Bi", "8f", 0.0646, 0.1543, 0.6262]], "relaxed_in": "r²SCAN+rVV10", "before_relaxation": {"source": "a calculated one from the Alexandria database", "space_group": "C2/c", "cell": {"a": 7.005, "b": 11.481, "c": 22.929, "beta": 90.59}, "sites": [["Cs", "4e", 0, 0.1284, 0.25], ["Cs", "8f", 0.0015, 0.1773, 0.0505], ["Cs", "8f", 0.0033, 0.4926, 0.6422], ["Hg", "4e", 0, 0.781, 0.25], ["Bi", "8f", 0.0036, 0.1539, 0.6245]]}}, "notes_on_the_results": {"notes": ["DFT reaches this structure both by itself and after a learned potential has taken the relaxation's first steps. No distortion of lower symmetry was looked for, except any that an order of spins or orbitals brings, so the crystal may be unstable against one.", "The crystal's relaxation moved far from the starting structure."]}, "run_times": {"relaxation_and_ground_state": ["The learned potential PET-MAD, first guess at the structure, which DFT may not use (16 atoms): 18 s on 4 vCPUs (Intel Xeon).", "Our DFT code, r²SCAN+rVV10 single point, 11 runs: from 10 s (16 atoms, 50 k-points, light settings) to 48 s (16 atoms, 50 k-points, spin-polarised, light settings) on 16 vCPUs (Intel Xeon), summing to 5.4 min.", "Our DFT code, r²SCAN+rVV10 relaxation, 9 runs: from 27 s (16 atoms, 16 k-points, spin-polarised, 5 steps) to 3.2 min (16 atoms, 48 k-points, spin-polarised, 12 steps) on 16 vCPUs (Intel Xeon), summing to 13 min.", "Our DFT code, r²SCAN+rVV10 single point with band energies, 3 runs (32 atoms, spin-polarised): from 60 s (12 k-points, bands at 13 k-points) to 4.3 min (60 k-points, bands at 19 k-points) on 16 vCPUs (Intel Xeon), summing to 8.5 min.", "Our DFT code, r²SCAN+rVV10+SOC single point with band energies (32 atoms, 12 k-points, bands at 13 k-points): 3.9 min on 16 vCPUs (Intel Xeon).", "Together these used 8.1 vCPU-hours."]}}